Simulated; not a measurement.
{"series": "La in place of the oxide's cation, in a stack of monoclinic ZrO₂(010) between TiN(001) electrodes with 5.5 more O per nm², by its depth", "what_changes": "its depth", "about": "These values are gathered from the members' own records, and the series may have further members that aren't given here. A pair of members is compared in the methods that have both. The methods disagree on it if two put it in opposite orders, each by more than any stated margin, and it's otherwise too close to tell if one is within that margin. Signs are counted likewise. A percentage is null where the mean size is within the margin. Agreement between methods doesn't show that they're right.", "quantities": [{"quantity": "the formation energy at the electrode's Fermi level, with atoms from their elements, in eV", "methods_and_checks": ["Plane-wave PAW DFT, with waves that fade out about a cutoff of 510 eV and end at 561, a shifted 2×2×1 k-mesh and 0.2 eV of Gaussian smearing, extrapolated to none. The meta-GGA r²SCAN relaxed all the atoms, and so did the screened hybrid HSE06 for a defect that was put over 3.5 Å into the oxide. The other values, with the meta-GGA LAK's and the GGA PBEsol's, are single points on r²SCAN's structures. Each functional's last run had a search for lower electronic states, and a free spin unless a note says otherwise. A hybrid gives the oxide the widest gap of these, and is the least suited to the metal. Against 10 measured barriers for electrons, in stacks with stoichiometric interfaces, HSE06 was 1.34 eV off on average (42% of their size), mostly too low. That failed our check, as it did no better between like cases than predicting no change. Against 8 measured barriers for electrons, in stacks with oxidised interfaces, HSE06 was 0.80 eV off on average (25% of their size), mostly too low. That failed our check, as it did no better between like cases than predicting no change. A defect's shift of the barrier had the measured sign in 9 of 9 cases in HSE06, as a median over sites, though 7 of those medians were under 0.1 eV. No formation energy or size of a shift was checked. The cell is neutral, so any charge on the defect comes from the electrodes, whose Fermi level sets it. Every value is for this cell's 9.2 × 10¹³ defects per cm², with no correction to a lone defect. Inside the oxide that density favours smaller charges, lowers a positive defect's levels and raises a negative one's. No value has vibrations or temperature."], "members": [{"member": "2.8 Å from the electrode's outer plane at interface 1, where Zr130 had seven O", "note": "In r²SCAN the bonding also changed over 5 Å from the defect (O121–Zr131), which is particular to this model, and the bands' shifts include that dipole. The barrier's shift is this form's, and not the defect's in general. In r²SCAN another form is 0.04 eV higher, and at this cell's density shifts it by +0.13 eV instead of +0.25.", "HSE06": 0.5, "LAK": 1.0, "r²SCAN": 0.74, "PBEsol": 0.53}, {"member": "5.9 Å from the electrode's outer plane at interface 1, in the monoclinic ZrO₂, where Zr159 had seven O", "note": "Its charge state is −1 in HSE06, LAK and r²SCAN.", "HSE06": 1.17, "LAK": 1.51, "r²SCAN": 1.3}, {"member": "8.5 Å from the electrode's outer plane at interface 1, in the monoclinic ZrO₂, where Zr184 had seven O", "note": "Its charge state is −1 in HSE06, LAK and r²SCAN.", "HSE06": 1.21, "LAK": 1.65, "r²SCAN": 1.41}, {"member": "10.8 Å from the electrode's outer plane at interface 1, in the monoclinic ZrO₂, where Zr202 had seven O", "note": "Its charge state is −1 in HSE06, LAK and r²SCAN.", "HSE06": 1.36, "LAK": 1.85, "r²SCAN": 1.58}], "agreement": {"margin": 0.05, "all methods": {"on_each_member's_sign": {"agree": 4, "disagree": 0}, "on_each_pair's_order": {"agree": 5, "disagree": 0, "too_close_to_tell": 1}}, "LAK against HSE06": {"on_each_member's_sign": {"agree": 4, "disagree": 0}, "on_each_pair's_order": {"agree": 5, "disagree": 0, "too_close_to_tell": 1}, "mean_difference": 0.443, "mean_absolute_difference_as_percent_of_the_mean_size": 41.7, "mean_absolute_difference_in_changes_between_members_as_percent_of_their_mean_size": 20.2}, "r²SCAN against HSE06": {"on_each_member's_sign": {"agree": 4, "disagree": 0}, "on_each_pair's_order": {"agree": 5, "disagree": 0, "too_close_to_tell": 1}, "mean_difference": 0.198, "mean_absolute_difference_as_percent_of_the_mean_size": 18.6, "mean_absolute_difference_in_changes_between_members_as_percent_of_their_mean_size": 13.4}}}]}